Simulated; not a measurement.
{"property": "formation energy and charge levels of a defect in a 2D semiconductor or insulator", "host": "monolayer WSe₂ (2H)", "formula": "WSe2", "defect": "a vacancy on a site of W beside an adatom of H", "symbol": "v_W–H_ad", "series": ["Atoms on a site of W, beside an adatom of H, in monolayer WSe₂, with what is put in changing", "Monolayers with a vacancy on the site of a cation beside H as an adatom, with the host changing"], "method": "Plane-wave PAW DFT in our DFT code, on a free-standing monolayer that repeats only in its plane, with no symmetry and no vibrations. r²SCAN+rVV10 made 116 rough relaxations in a cell of 48 sites at one k-point, from different sites, remade bonds, random moves and net spins, and from the lowest neutral shapes among 120 relaxations in the learned potential PET-MAD and in another. r²SCAN+rVV10 relaxed the lowest few at each charge in the main cell of 108 sites at Γ, and HSE06, which has no dispersion here, relaxed the lowest few of those, and each charge's shape at the next. r²SCAN+rVV10 also tried HSE06's lowest. rev-vdW-DF2 relaxed only r²SCAN+rVV10's lowest, or failing that HSE06's. Each of these three functionals has its own lattice, which is held. Forces were brought under 0.025 eV/Å. The charges from −2 to +2 were tried. The screened hybrid is a single point on HSE06's structure. It is r²SCAN with a share of exact exchange that follows the sheet's calculated screening, from 6% at short range to 100% at long range. Spin–orbit coupling is only in the values that name it, which are single points with any moment along the normal. Each listed charge's lowest state in the main cell was tested by our DFT code's search for lower electronic states. A charged cell is corrected to a lone defect by our own form of the dielectric-slab correction (after Komsa and others, Phys. Rev. X 4, 031044), with r²SCAN+rVV10's static polarisabilities and the far atoms' potentials.", "lab_check_and_known_error": "This kind missed its lab check for levels, sites and ionisation energies, and passed it for the type of doping. The levels were measured by tunnelling in Mo and W dichalcogenides on substrates, while these sheets are free, and are themselves uncertain by 0.1 to 0.35 eV. With spin–orbit shifts added, HSE06's one-electron levels missed 21 measured depths by 0.30 eV on average (14% of the gap, against a mark of 10%), mostly by being shallower, and ordered 87% of clearly different pairs rightly. Its charge transition levels missed 12 by 0.29 eV (15%), the screened hybrid's by 0.27 (14%), and both ordered only 55% rightly. HSE06 had the measured type of doping in 24 of 26 cases, and the site, shape or spin in 10 of 14, some of them measured on thicker crystals, and two hosts' ionisation energies missed by 3% on average. Before doubtful measurements were set aside those were 25 of 29, 10 of 15 and, for three hosts, 6%. No formation energy was checked against a measurement. In r²SCAN+rVV10, and mostly in Mo and W dichalcogenides, a cell about twice as large moved formation energies and levels by 0.02 eV on average (under 1% of the mean energy or gap), though a shallow carrier's can move by 0.2. In that functional VASP repeated 49 formation energies to 0.02 eV on average (0.7% of their mean size), and 99 levels to under 0.01 eV (0.3% of the gap). In 59 cases from across this kind, a search with three times the starts found an HSE06 state that was over 0.1 eV lower (4% of a typical gap) at 10 of 195 charges, by up to 0.85 eV, though at none in a Mo or W dichalcogenide.", "definitions": "A defect counts as named while its guests stay near their sites and no other atom leaves its own by most of a bond. Other defects of the same atoms, such as swaps, weren't searched in full. Charge transition levels are thermodynamic, between the lowest shapes and spins found at each charge, and include the weakly screened energy of charging a sheet in vacuum. Of the band gaps, only the screened hybrid's and G₀W₀'s have that energy too, so a level just beyond another method's edge (a negative depth) can be inside a free sheet's gap. The screened hybrid's depths can be a few tenths of an eV too large, as its gap is mostly wider than G₀W₀'s and lacks spin–orbit coupling. A substrate or a dielectric would narrow the gap, and make donors and acceptors shallower. A carrier spreads over the cell if its mean weight on the outer half of the atoms is over 60% of that on all. A charge that is only such a carrier isn't counted, and a method that doesn't hold a charge has no value for its levels. A defect that is positive at mid-gap acts as a donor, and one that is negative as an acceptor, while a neutral one may still be a deep trap. There two charges are given where a level lies within 0.1 eV, and a neutral defect's spread carrier counts as given up. The screening length is 2π times the in-plane polarisability. One-electron levels are Kohn–Sham eigenvalues above that method's valence band, aligned by the far atoms with no charge correction. They're among the ten bands on either side of the last filled one, less those that spread over the cell. Without spin or spin–orbit coupling each holds two electrons. HSE06's solid reservoirs have r²SCAN+rVV10's cells, which are scaled to its own minimum unless they hold layers, chains or molecules. In a limit that is rich in one of the host's elements, the monolayer sets the other's, and no further compound is considered. A method in which the monolayer is unstable against its elements has no such limits. Heights count from the bent sheet, and nearest atoms are in Å from the defect's middle, with z along the normal. Moments are Hirshfeld's. A small v is a vacancy.", "notes": ["v_W–H_ad(-1) has another spin within 0.05 eV in HSE06, so its spin is undecided.", "v_W–H_ad(-1) has opposed moments in HSE06, which favours them, so it may be a broken-symmetry stand-in for the true spin state. Its largest moment is 0.3 μB there, and 0.2 in r²SCAN+rVV10.", "v_W–H_ad(-2) has another spin within 0.05 eV in HSE06, so its spin is undecided.", "In HSE06 the level to the charge +2 lies well inside the valence band, and isn't listed.", "In HSE06 the charge -2 is stable over less than 0.15 eV, which is within the method's error."], "host_values": {"lattice_constants_Å": {"HSE06": [3.287], "r²SCAN+rVV10": [3.299], "rev-vdW-DF2": [3.304]}, "bonds_in_HSE06_Å": {"W–Se": [2.52]}, "band_gap_eV": {"HSE06": 2.08, "screened hybrid": 2.58, "r²SCAN+rVV10": 1.7, "rev-vdW-DF2": 1.6, "r²SCAN+rVV10 with spin–orbit coupling": 1.41, "G₀W₀ from r²SCAN, on HSE06's structure": 2.35}, "valence_band_from_the_vacuum_eV": {"HSE06": -5.47, "screened hybrid": -5.77, "r²SCAN+rVV10": -5.34, "rev-vdW-DF2": -5.31, "r²SCAN+rVV10 with spin–orbit coupling": -5.09}, "static_screening_length_in_r²SCAN+rVV10_Å": 44.1, "formation_energy_eV_per_formula_unit": {"HSE06": -1.94, "r²SCAN+rVV10": -1.62, "rev-vdW-DF2": -1.48}}, "formation_energy_when_neutral_eV": {"from H₂ gas and bcc W": {"HSE06": 5.77, "r²SCAN+rVV10": 5.23, "rev-vdW-DF2": 5.02}, "on the two limits": "They are lower bounds, since a guest's own compounds with the host's elements may form first, which can raise them by several eV.", "W-rich, with H from H₂ gas": {"HSE06": 5.77, "r²SCAN+rVV10": 5.23, "rev-vdW-DF2": 5.02}, "Se-rich, with H from H₂ gas": {"HSE06": 3.82, "r²SCAN+rVV10": 3.61, "rev-vdW-DF2": 3.54}}, "energy_to_part_it_into_its_two_neutral_defects_eV": {"HSE06": 2.36, "r²SCAN+rVV10": 2.22, "rev-vdW-DF2": 2.09}, "charge_with_the_Fermi_level_at_mid_gap": {"HSE06": "0 or -1", "screened hybrid": "0", "r²SCAN+rVV10": "0", "rev-vdW-DF2": "0"}, "charges_stable_within_the_gap": {"HSE06": [1, 0, -1, -2], "screened hybrid": [1, 0, -1, -2]}, "charge_transition_levels": [{"transition": "(+1/0)", "from_the_vacuum_eV": {"HSE06": -5.26, "screened hybrid": -5.27, "r²SCAN+rVV10": -5.25, "rev-vdW-DF2": -5.24, "r²SCAN+rVV10 with spin–orbit coupling": -5.23}, "above_the_valence_band_eV": {"HSE06": 0.21, "screened hybrid": 0.5, "r²SCAN+rVV10": 0.09, "rev-vdW-DF2": 0.07, "r²SCAN+rVV10 with spin–orbit coupling": -0.15}, "below_the_conduction_band_eV": {"HSE06": 1.86, "screened hybrid": 2.08, "r²SCAN+rVV10": 1.61, "rev-vdW-DF2": 1.53, "r²SCAN+rVV10 with spin–orbit coupling": 1.56}}, {"transition": "(0/-1)", "from_the_vacuum_eV": {"HSE06": -4.34, "screened hybrid": -4.37, "r²SCAN+rVV10": -4.37, "rev-vdW-DF2": -4.41, "r²SCAN+rVV10 with spin–orbit coupling": -4.35}, "above_the_valence_band_eV": {"HSE06": 1.13, "screened hybrid": 1.4, "r²SCAN+rVV10": 0.97, "rev-vdW-DF2": 0.9, "r²SCAN+rVV10 with spin–orbit coupling": 0.74}, "below_the_conduction_band_eV": {"HSE06": 0.95, "screened hybrid": 1.18, "r²SCAN+rVV10": 0.73, "rev-vdW-DF2": 0.69, "r²SCAN+rVV10 with spin–orbit coupling": 0.67}}, {"transition": "(-1/-2)", "from_the_vacuum_eV": {"HSE06": -3.42, "screened hybrid": -3.44, "r²SCAN+rVV10": -3.46, "rev-vdW-DF2": -3.48, "r²SCAN+rVV10 with spin–orbit coupling": -3.43}, "above_the_valence_band_eV": {"HSE06": 2.05, "screened hybrid": 2.33, "r²SCAN+rVV10": 1.89, "rev-vdW-DF2": 1.84, "r²SCAN+rVV10 with spin–orbit coupling": 1.66}, "below_the_conduction_band_eV": {"HSE06": 0.03, "screened hybrid": 0.25, "r²SCAN+rVV10": -0.19, "rev-vdW-DF2": -0.24, "r²SCAN+rVV10 with spin–orbit coupling": -0.25}}], "agreement_of_the_methods": "HSE06, r²SCAN+rVV10 and rev-vdW-DF2 agree on the sign of the formation energy from the elements, and span 0.75 eV, or 13% of the largest. HSE06, screened hybrid, r²SCAN+rVV10 and rev-vdW-DF2 agree on its charge at mid-gap, though a level lies close to there. From the vacuum, the 4 functionals' (+1/0) levels span 0.03 eV, or 1% of HSE06's gap. From the vacuum, the 4 functionals' (0/-1) levels span 0.07 eV, or 3% of HSE06's gap. From the vacuum, the 4 functionals' (-1/-2) levels span 0.06 eV, or 3% of HSE06's gap.", "states": [{"charge": 1, "method": "HSE06", "net_spin_μB": 0, "structure": "One H lies 1.20 Å beyond the sheet's outer plane of atoms, leaning from its nearest atom, with 1 Se at 1.48 Å. A site of W is empty, and around it Se–Se is 3.11, 3.26 (×4), 3.31, 3.37 (×2) and 3.53 Å, against 3.29 and 3.32 Å in the perfect sheet.", "Bader_charges_e": ["H -0.08"], "one_electron_levels_in_the_gap_eV": {"HSE06": ["0.11: filled, 83% on Se, 17% on W", "0.75: empty, 58% on W, 42% on Se", "0.88: empty, 55% on W, 44% on Se", "1.12: empty, 58% on W, 42% on Se"], "r²SCAN+rVV10 with spin–orbit coupling": ["0.20 (×2): empty", "0.40 (×2): empty", "0.54 (×2): empty"]}, "charge_correction_eV": 0.72, "nearest_atoms": ["H -1.30 -0.75 2.94", "Se -0.42 -0.24 1.87", "Se -0.17 -0.10 -1.23", "Se 2.93 -0.22 1.54", "Se 1.28 2.65 1.54", "Se 1.29 2.78 -1.72", "Se 3.05 -0.27 -1.72", "Se -3.72 -0.21 1.77", "Se -2.04 -3.11 1.77", "W -2.06 0.72 0.13", "W -0.41 -2.15 0.13", "W 4.64 0.67 -0.11", "W 2.90 3.68 -0.11", "W -0.33 3.68 0.03", "W 3.02 -2.13 0.03", "Se -1.97 2.68 1.71", "Se 1.34 -3.05 1.71"], "next_states_found": [{"higher_by_eV": {"HSE06": 0.06}, "net_spin_μB": 2, "structure": "One H lies 1.18 Å beyond the sheet's outer plane of atoms, leaning from its nearest atom, with 1 Se at 1.48 Å. A site of W is empty, and around it Se–Se is 3.09, 3.16, 3.21 (×2), 3.28, 3.30, 3.36 (×2) and 3.39 Å, against 3.29 and 3.32 Å in the perfect sheet."}, {"higher_by_eV": {"HSE06": 0.08}, "net_spin_μB": 0, "structure": "One H lies 1.61 Å along the normal and 0.77 Å sideways from a site of W, with 1 Se at 1.49 Å. From it, that site's other neighbours are 5 Se at 2.42 (×2), 3.03, 4.16 and 4.24 Å."}]}, {"charge": 0, "method": "HSE06", "net_spin_μB": 1, "structure": "One H lies 1.18 Å beyond the sheet's outer plane of atoms, leaning from its nearest atom, with 1 Se at 1.49 Å. A site of W is empty, and around it Se–Se is 3.08, 3.17, 3.27, 3.30 (×2), 3.38 (×2), 3.40 and 3.51 Å, against 3.29 and 3.32 Å in the perfect sheet.", "largest_moments_μB": ["W 0.37", "W 0.17", "Se 0.15", "W 0.11", "Se 0.09", "Se -0.05"], "Bader_charges_e": ["H -0.09"], "one_electron_levels_in_the_gap_eV": {"HSE06": ["0.17: up, filled, 86% on Se, 14% on W", "0.36: up, filled, 57% on W, 43% on Se", "1.03: up, empty, 52% on W, 48% on Se", "1.17: up, empty, 59% on W, 41% on Se", "0.27: down, filled, 83% on Se, 17% on W", "1.06 (×2): down, empty, 57% on W, 43% on Se", "1.40: down, empty, 57% on W, 42% on Se"], "r²SCAN+rVV10 with spin–orbit coupling": ["0.02: filled", "0.09: filled", "0.15: filled", "0.43: empty", "0.48: empty", "0.59: empty", "0.62: empty", "0.78: empty"]}, "nearest_atoms": ["H -1.29 -0.74 2.92", "Se -0.39 -0.25 1.84", "Se -0.17 -0.10 -1.23", "Se 1.28 2.66 1.52", "Se 2.98 -0.25 -1.62", "Se 2.98 -0.27 1.65", "Se 1.28 2.82 -1.77", "Se -3.71 -0.22 1.75", "Se -2.04 -3.12 1.76", "W -2.05 0.69 0.10", "W -0.38 -2.17 0.14", "W 4.62 0.63 -0.05", "W 2.88 3.69 -0.09", "W 2.98 -2.16 0.07", "W -0.34 3.68 -0.01", "Se -1.96 2.67 1.68", "Se 1.33 -3.10 1.74"], "next_states_found": [{"higher_by_eV": {"HSE06": 0.08}, "net_spin_μB": 1, "structure": "One H lies 1.55 Å along the normal and 0.74 Å sideways from a site of W, with 1 Se at 1.49 Å. From it, that site's other neighbours are 5 Se at 2.37, 2.49, 3.03, 3.86 and 4.32 Å."}, {"higher_by_eV": {"HSE06": 0.08}, "net_spin_μB": 3, "structure": "One H lies 1.17 Å beyond the sheet's outer plane of atoms, leaning from its nearest atom, with 1 Se at 1.48 Å. A site of W is empty, and around it Se–Se is 3.09, 3.17, 3.20 (×2), 3.21, 3.25, 3.28, 3.34 and 3.38 Å, against 3.29 and 3.32 Å in the perfect sheet."}]}, {"charge": -1, "method": "HSE06", "net_spin_μB": 0, "structure": "One H lies 1.15 Å beyond the sheet's outer plane of atoms, leaning from its nearest atom, with 1 Se at 1.49 Å. A site of W is empty, and around it Se–Se is 3.07, 3.20, 3.23, 3.29 (×2), 3.34, 3.36, 3.46 and 3.50 Å, against 3.29 and 3.32 Å in the perfect sheet.", "largest_moments_μB": ["W -0.30", "W 0.29", "W 0.23", "W -0.22", "Se -0.08", "Se 0.07"], "Bader_charges_e": ["H -0.11"], "one_electron_levels_in_the_gap_eV": {"HSE06": ["0.39: up, filled, 83% on Se, 17% on W", "0.56: up, filled, 50% on W, 49% on Se", "1.28: up, empty, 56% on W, 43% on Se", "1.49: up, empty, 58% on W, 42% on Se", "0.38: down, filled, 84% on Se, 16% on W", "0.55: down, filled, 51% on W, 49% on Se", "1.28: down, empty, 57% on W, 43% on Se", "1.49: down, empty, 58% on W, 42% on Se"], "r²SCAN+rVV10 with spin–orbit coupling": ["0.20 (×2): filled", "0.34 (×2): filled", "0.70 (×2): empty", "0.89 (×2): empty"]}, "charge_correction_eV": 0.76, "nearest_atoms": ["H -1.25 -0.72 2.88", "Se -0.38 -0.22 1.78", "Se -0.20 -0.12 -1.29", "Se 1.24 2.70 1.60", "Se 2.98 -0.29 -1.64", "Se 2.98 -0.30 1.64", "Se 1.24 2.75 -1.68", "Se -3.72 -0.23 1.72", "Se -2.06 -3.11 1.73", "W -0.41 -2.17 0.09", "W -2.08 0.73 0.09", "W 2.80 3.68 -0.04", "W 4.59 0.58 -0.03", "W -0.42 3.64 0.01", "W 2.95 -2.19 0.04", "Se -2.03 2.67 1.70", "Se 1.29 -3.10 1.71"], "next_states_found": [{"higher_by_eV": {"HSE06": 0.01}, "net_spin_μB": 2, "structure": "One H lies 1.13 Å beyond the sheet's outer plane of atoms, leaning from its nearest atom, with 1 Se at 1.49 Å. A site of W is empty, and around it Se–Se is 3.12, 3.21, 3.25, 3.28 (×2), 3.30, 3.33, 3.42 and 3.49 Å, against 3.29 and 3.32 Å in the perfect sheet."}, {"higher_by_eV": {"HSE06": 0.07}, "net_spin_μB": 4, "structure": "One H lies 1.12 Å beyond the sheet's outer plane of atoms, leaning from its nearest atom, with 1 Se at 1.49 Å. A site of W is empty, and around it Se–Se is 3.14, 3.18 (×2), 3.20, 3.22 (×3) and 3.30 (×2) Å, against 3.29 and 3.32 Å in the perfect sheet."}]}, {"charge": -2, "method": "HSE06", "net_spin_μB": 1, "structure": "One H lies 1.11 Å beyond the sheet's outer plane of atoms, leaning from its nearest atom, with 1 Se at 1.49 Å. A site of W is empty, and around it Se–Se is 3.08, 3.21 (×2), 3.27 (×2), 3.31 (×2), 3.47 and 3.50 Å, against 3.29 and 3.32 Å in the perfect sheet.", "largest_moments_μB": ["Se 0.31", "W 0.27", "W 0.26"], "Bader_charges_e": ["H -0.13"], "one_electron_levels_in_the_gap_eV": {"HSE06": ["0.02: up, filled, 73% on Se, 25% on W", "0.53: up, filled, 86% on Se, 14% on W", "0.67: up, filled, 57% on W, 43% on Se", "0.76: up, filled, 52% on W, 48% on Se", "1.59: up, empty, 57% on W, 43% on Se", "0.05: down, filled, 75% on Se, 23% on W", "0.55: down, filled, 88% on Se, 12% on W", "0.79: down, filled, 61% on W, 39% on Se", "1.60 (×2): down, empty, 53% on W, 46% on Se"], "r²SCAN+rVV10 with spin–orbit coupling": ["0.35 (×2): filled", "0.43: filled", "0.54: filled", "0.60: filled", "1.00 (×2): empty", "1.03: empty"]}, "charge_correction_eV": 3.02, "nearest_atoms": ["H -1.24 -0.71 2.82", "Se -0.36 -0.21 1.72", "Se -0.23 -0.13 -1.35", "Se 1.22 2.70 1.62", "Se 2.95 -0.30 1.64", "Se 2.95 -0.31 -1.64", "Se 1.21 2.72 -1.65", "Se -2.06 -3.11 1.70", "Se -3.72 -0.23 1.70", "W -2.09 0.74 0.06", "W -0.40 -2.18 0.06", "W 4.57 0.55 -0.01", "W 2.77 3.68 -0.02", "W 2.91 -2.22 0.02", "W -0.46 3.63 0.01", "Se -2.06 2.65 1.70", "Se 1.27 -3.11 1.70"], "next_states_found": [{"higher_by_eV": {"HSE06": 0.04}, "net_spin_μB": 3, "structure": "One H lies 1.13 Å beyond the sheet's outer plane of atoms, leaning from its nearest atom, with 1 Se at 1.49 Å. A site of W is empty, and around it Se–Se is 3.09, 3.24 (×2), 3.29 (×2), 3.31 (×2), 3.36 and 3.43 Å, against 3.29 and 3.32 Å in the perfect sheet."}]}], "lowest_neutral_shapes_of_the_search": [{"method": "r²SCAN+rVV10, roughly, in the small cell", "above_the_lowest_eV": 0.0, "net_spin_μB": 1, "structure": "One H lies 1.17 Å beyond the sheet's outer plane of atoms, leaning from its nearest atom, with 1 Se at 1.49 Å. A site of W is empty, and around it Se–Se is 3.08, 3.12, 3.25, 3.29, 3.32, 3.35 (×2), 3.37 and 3.44 Å, against 3.30 and 3.33 Å in the perfect sheet."}, {"method": "r²SCAN+rVV10, roughly, in the small cell", "above_the_lowest_eV": 0.08, "net_spin_μB": 1, "structure": "One H lies 1.52 Å along the normal and 0.73 Å sideways from a site of W, with 1 Se at 1.49 Å. From it, that site's other neighbours are 5 Se at 2.36, 2.46, 3.01, 3.88 and 4.22 Å."}, {"method": "r²SCAN+rVV10, roughly, in the small cell", "above_the_lowest_eV": 0.6, "net_spin_μB": 1, "structure": "One H lies 1.17 Å beyond the sheet's outer plane of atoms, leaning from its nearest atom, with 1 Se at 1.49 Å. A site of W is empty, and around it Se–Se is 2.41, 3.03, 3.10 (×2), 3.18, 3.25 (×2), 3.37 and 3.42 Å, against 3.30 and 3.33 Å in the perfect sheet. Of the host's atoms, these have drawn together: Se–Se from 3.33 to 2.41 Å."}, {"method": "r²SCAN+rVV10, roughly, in the small cell", "above_the_lowest_eV": 0.64, "net_spin_μB": 5, "structure": "One H lies 1.13 Å beyond the sheet's outer plane of atoms, leaning from its nearest atom, with 1 Se at 1.49 Å. A site of W is empty, and around it Se–Se is 3.05 (×2), 3.09, 3.23 (×2), 3.28 (×3) and 3.30 Å, against 3.30 and 3.33 Å in the perfect sheet."}], "run_times": ["r²SCAN+rVV10 single point in our DFT code (48 atoms): 18 s on 4 vCPUs (AMD EPYC).", "r²SCAN+rVV10 rough relaxations of the search, up to eight in turn, in our DFT code, 21 runs (48 atoms): 74 to 2,083 s each on 4 vCPUs (AMD EPYC, Intel Xeon).", "relaxations with a learned potential, and not DFT (48 atoms): 10 s on one shared H100.", "relaxations with the learned potential PET-MAD, and not DFT (48 atoms): 61 s on 16 vCPUs (Intel Xeon).", "r²SCAN+rVV10 single point in our DFT code, 7 runs (108 atoms): 47 to 359 s each on 16 vCPUs (AMD EPYC, Intel Xeon).", "r²SCAN+rVV10 relaxation in our DFT code, 18 runs (108 atoms): 144 to 1,359 s each on 16 vCPUs (AMD EPYC, Intel Xeon).", "HSE06 single point in our DFT code (108 atoms): 17 s on one H200.", "HSE06 relaxation in our DFT code, 17 runs (108 atoms): 16 to 74 s each on one H200.", "HSE06 relaxation in our DFT code (108 atoms): 800 s on 16 vCPUs (AMD EPYC).", "HSE06 search for a lower electronic state in our DFT code, 3 runs (108 atoms): 53 to 93 s each on one H100.", "r²SCAN+rVV10 search for a lower electronic state in our DFT code, 8 runs (108 atoms): 389 to 2,715 s each on 16 vCPUs (AMD EPYC, Intel Xeon).", "screened hybrid single point in our DFT code (108 atoms): 36 s on one H200.", "screened hybrid single point with a search for a lower electronic state in our DFT code (108 atoms): 128 s on one H100.", "rev-vdW-DF2 single point in our DFT code (108 atoms): 42 s on 16 vCPUs (AMD EPYC).", "rev-vdW-DF2 relaxation with a search for a lower electronic state in our DFT code, 5 runs (108 atoms): 127 to 1,047 s each on 16 vCPUs (AMD EPYC, Intel Xeon).", "r²SCAN+rVV10 spin–orbit single point in our DFT code (108 atoms): 15 s on one H200.", "r²SCAN+rVV10 spin–orbit single point with a search for a lower electronic state in our DFT code, 2 runs (108 atoms): 40 to 56 s each on one H100.", "HSE06 search for a lower electronic state in our DFT code, 4 runs (108 atoms): 68 to 87 s each on one H200.", "screened hybrid single point with a search for a lower electronic state in our DFT code, 4 runs (108 atoms): 63 to 190 s each on one H200.", "r²SCAN+rVV10 spin–orbit single point with a search for a lower electronic state in our DFT code, 3 runs (108 atoms): 23 to 57 s each on one H200."]}